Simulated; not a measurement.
{"formula": "K2AcPuS4", "space_group": "P2/m", "property": "band gap", "method": {"name": "HSE06, without phonons or spin–orbit coupling", "program": "dft", "known_error": "We have no test on such magnets, and in our tests on four magnetic dioxides of actinides HSE06 missed the measured gap by 0.3 eV on average."}, "notes": ["The least direct gap is taken within one spin.", "Spin–orbit coupling, which is left out, splits a partly filled f shell, and may change this gap markedly.", "Coordinates of k are in the reciprocal axes of the conventional cell.", "The remaining notes are on the crystal's structure and ground state.", "A partly filled 5f shell has several states in r²SCAN, and a calculation can end in one that is up to 0.1 eV per atom above the lowest, with another gap and another ranking of the magnetic orders.", "r²SCAN puts the filled 5f levels of plutonium too high and the empty ones too low, so the real gap may be much wider than r²SCAN's.", "r²SCAN+rVV10 can choose the wrong magnetic order, or give one to a crystal that really has none."], "caution": "The crystal's structure or ground state is in some doubt; see the notes after the results.", "structure": {"cell": {"a": 7.393, "b": 4.292, "c": 7.672, "beta": 108.83}, "sites": [["K", "1a", 0, 0, 0], ["K", "1e", 0.5, 0.5, 0], ["Ac", "1f", 0, 0.5, 0.5], ["Pu", "1g", 0.5, 0, 0.5], ["S", "2m", 0.2521, 0, 0.7158], ["S", "2n", 0.2771, 0.5, 0.2917]], "relaxed_in": "r²SCAN+rVV10", "starting_structure": "a calculated one from the Alexandria database"}, "values": {"band_gap_eV": 2.41, "gap_type": "indirect", "valence_top_at": "Γ", "conduction_bottom_at": "zone-boundary point k = (0.5, 0.5, −0.5)", "least_direct_gap_eV": 2.48, "least_direct_gap_at": "Γ", "band_gap_with_spin_orbit_eV": null}, "ground_state": {"method": "r²SCAN+rVV10", "program": "dft", "energy_above_hull_meV_per_atom": 14, "band_gap_eV": 0.76, "band_gap_with_spin_orbit_eV": 0.59, "magnetic_order": "ferromagnetic", "kind_of_order_is_decided_in_this_method": false}, "notes_on_the_results": {"notes": ["Both edges belong to the majority spin.", "HSE06 with spin–orbit coupling isn't set up here for magnets. The change that the coupling makes in r²SCAN+rVV10 would leave a gap of 2.25 eV, but what it does to this partly filled shell there needn't hold in HSE06.", "The remaining notes are on the crystal's structure and ground state.", "The ground state's moments on plutonium are the spins alone, without the orbital moments that spin–orbit coupling brings. The real moments on plutonium, and their order, may be quite different, or they may vanish.", "The magnetic order is undecided, since the lowest states are too close to rank with confidence.", "The gap depends on the order: in r²SCAN+rVV10 and on the same k-points, another state, with opposed spins and no net moment, has a gap that is 0.26 eV wider."]}, "run_times": {"this_property": ["HSE06 single point with band energies, 2 runs (8 atoms, 45 k-points, bands at 8 k-points, spin-polarised): 4.8 to 6.8 min each on 16 vCPUs.", "PBEsol+U single point, 2 runs (8 atoms, 12 k-points, spin-polarised): 13 to 23 s each on 4 vCPUs (Intel Xeon).", "PBEsol+U search for the lowest filling of the orbitals (8 atoms, 12 k-points, spin-polarised, light settings): 36 s on 4 vCPUs (Intel Xeon).", "Together these used 3.2 vCPU-hours."]}}